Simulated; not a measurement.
{"property": "capture of carriers at a defect's level", "host": "silicon", "formula": "Si", "space_group": "Fd-3m", "defect": "Sb on a site of Si next to an interstitial Cl", "symbol": "Sb_Si–Cl_i", "level": "(+1/0)", "method": "Every value is calculated by DFT, and not measured, in our plane-wave PAW DFT code. Each is under its method's name: the screened hybrid HSE06; DD-r²SCAN, which is r²SCAN with a share of 1/ε∞ = 0.089 of unscreened exact exchange; the middle-range hybrid HISS; or plain r²SCAN, whose gap is too narrow. The cell has 216 sites, on r²SCAN's lattice, with a shifted 2×2×2 k-mesh and smooth cutoffs centred on 390 eV (HSE06 and HISS) and 360 eV (DD-r²SCAN and r²SCAN). Each charge's start came from a search of many sites, shapes and spins in r²SCAN and HSE06, on an earlier build. HSE06 relaxed those starts. To find two states that a downhill path joins, one charge's structure is then given the other charge and relaxed. Each method relaxed both states at those spins, and followed each along the line through the minima, with closed shells kept unpolarised. Lower electronic states were searched for at both minima's structures, and not at the other points. The points take a looser SCF tolerance than the default, which moved a test's energy by under 0.2 meV. Where the carrier leaves its orbital on the defect, the difference of the two curves is extended as a straight line. Levels have Kumagai and Oba's correction (Phys. Rev. B 89, 195205), and count from that method's own band edges. Cross-sections follow Alkauskas, Yan and Van de Walle (Phys. Rev. B 90, 075202), on each method's anharmonic curves. All take HSE06's electron–phonon coupling with the bands within 26 meV of the edge, uncorrected for the cell's charge, and a point charge's Sommerfeld factor at HSE06's harmonic mean mass. That analysis is by our own code. There is no spin–orbit coupling, dispersion term, vibrational entropy or narrowing of the gap by vibrations.", "lab_check": {"result": "This kind missed most of the marks that were set before it was compared with measurements. Only its levels passed. The figures are HSE06's, mostly for Si, Ge and GaN, and no gate oxide or silicon nitride was checked.", "levels": "Passed in HSE06 and DD-r²SCAN, and missed in the other two. 55 of 57 were found, and missed by 0.13 eV on average (10% of the gap), and by up to 0.67. DD-r²SCAN's missed by 0.13, HISS's by 0.18 and r²SCAN's by 0.28. Differences within a host missed by 0.14 eV, which is 90% of their mean size, though those over 0.2 eV had the right sign in 93% of pairs. The only three in oxides (Ga₂O₃ and ZnO) were all about 0.4 eV too shallow (34 to 71% of their depth). HSE06's gaps of GaN and AlN are 8% too narrow, and the other hybrids' 5 to 16% too wide. Oxides' gaps may be further off.", "relaxation_energies": "Missed. 20 were too large by 0.17 eV on average (53% of the measured mean), as an offset and not a factor, and the other hybrids' were larger still. In GaN about 0.07 eV of that comes from how the measured ones are defined. Changes within a host were good to 28%, and those over 0.1 eV had the right sign in 96% of pairs. Ten phonon energies were 37% too low, largely as they leave out the ions beyond the cell.", "light": "Missed. All 16 energies were too low, by 0.45 eV on average (17%; DD-r²SCAN's missed by 12% and HISS's by 11%) and by up to 1.3 in ZnO, though changes over 0.2 eV within a host all had the right sign. Ten widths in GaN were within 11% on average, but their order was unreliable.", "cross_sections": "Missed badly. 30 of 44 got a value. The 16 that release under three times their relaxation energy were off by a median factor of 10, and by up to 10⁵. The other 14 were off by a median factor of about 6,000, and by up to 10¹⁰ or more, nearly all too low, as were all 7 at attractive centres.", "barriers": "Missed. The cross-sections' own had a value for only 11, which missed by 0.02 eV on average, or as much as their size. Of the 16 classical barriers on the curves, 8 were under 0.1 eV, and the rest were 0.12 to 2.3 eV. So a high barrier or a small cross-section here doesn't show that the real capture is slow."}, "known_error": "A random sample, of 69 levels of 25 defects, was repeated in HSE06 in a cell about twice as large, at one k-point. In gaps over 2 eV the levels moved by 0.3% of the gap on average, the relaxation energies by 1.5% of their mean and the barriers by 5% of theirs. In narrower gaps those were 1.3%, 7% and 27%, the last mostly in a few cases. Cross-sections typically moved under twofold, but at worst by over 10⁵ (in Ge). By the later, fuller set of those repeats, about one in nine distances between the minima, and one in seven Huang–Rhys factors, moved by 10% or more. Searching 26 crossings in all coordinates changed their barriers by about 20% of their mean, and lowered 5 by over 0.1 eV. In a small cell, VASP's HSE06 repeated 172 sums of the two relaxation energies to 0.3% of their mean in the wider gaps, and to 0.5% in the narrower. In one more it ended in another electronic state, and was 55% higher. A barrier that rests on an extended curve is rough. Searching 61 defects again, with three times the random moves, found a lower state at 7 of their 183 stable charges (4%).", "definitions": "Q is the mass-weighted distance along the straight line from the higher charge's minimum (x = 0) to the lower's (x = 1). A charge's relaxation energy is its energy at the other's structure above its own minimum. Its phonon energy is from the cell's curvature along Q about that minimum, and its Huang–Rhys factor counts the phonons in its relaxation. A barrier on the curves is the least classical energy at which the two states meet, with the carrier at its band's edge. Tunnelling or a crossing off the line can make a real activation energy far lower, and a repulsive centre's field adds to it. Marcus's is (released − λ)²/4λ, for the mean relaxation energy λ, where the two are within twofold. A capture is inverted if it releases more than the final charge's relaxation energy. Light's energies are vertical ones, between the level and that band's edge. They're given where they lie in the gap and both charges keep the carrier on the defect, and don't show that it glows. A width is at half height, for a Gaussian. It takes one vibration along the line for all those in the cell, and so is narrower than they would give wherever soft and stiff ones both take part. A cross-section is for direct capture by many phonons alone, into one final structure, and is the coefficient over √(3kT/m), with the density-of-states mass. It leaves out capture through excited or hydrogen-like states, other vibrations, Auger capture and light, so a real one can be far larger. The carrier is taken to be in its band, though many oxides trap holes by themselves. A host's atom between the sites, with an empty site beside it, has sometimes just swung aside by about 1 Å, with its bonds whole. A small v is a vacancy.", "notes_with_values_in_HSE06_unless_they_name_another_method": ["Some of these results are doubtful; see the notes after them."], "band_gap_eV": {"HSE06": 1.14, "DD-r²SCAN": 1.15, "HISS": 1.42, "r²SCAN": 0.77}, "level_above_valence_band_eV": {"HSE06": 0.44, "DD-r²SCAN": 0.44, "HISS": 0.66, "r²SCAN": 0.22}, "distance_between_the_minima_u½Å": {"HSE06": 3.18, "DD-r²SCAN": 3.69, "HISS": 6.97, "r²SCAN": 3.43}, "longest_move_of_an_atom_Å": {"HSE06": 0.32, "DD-r²SCAN": 0.42, "HISS": 1.03, "r²SCAN": 0.37}, "states": [{"charge": 1, "net_spin_μB": 1, "structure_in_HSE06": "One Cl lies between the sites, with 1 Si at 2.10 Å and 1 Sb at 2.56 Å. One Sb lies between the sites, with 6 Si at 2.50 to 3.18 Å and 1 Cl at 2.56 Å. A 4-fold site of Si is empty, 1.41 Å from the Cl and 1.26 Å from the Sb. Those two atoms are 2.56 Å apart.", "relaxation_energy_eV": {"HSE06": 0.15, "DD-r²SCAN": 0.16, "HISS": 0.18, "r²SCAN": 0.14}, "phonon_energy_meV": {"HSE06": 12, "DD-r²SCAN": 11, "HISS": 14, "r²SCAN": 11}, "Huang_Rhys_factor": {"HSE06": 13.0, "DD-r²SCAN": 14.0, "HISS": 13.0, "r²SCAN": 13.0}}, {"charge": 0, "net_spin_μB": 0, "structure_in_HSE06": "One Cl lies between the sites, with 1 Si at 2.08 Å and 1 Sb at 2.71 Å. One Sb lies between the sites, with 6 Si at 2.53 to 3.03 Å and 1 Cl at 2.71 Å. A 4-fold site of Si is empty, 1.34 Å from the Cl and 1.47 Å from the Sb. Those two atoms are 2.71 Å apart.", "relaxation_energy_eV": {"HSE06": 0.16, "DD-r²SCAN": 0.16, "HISS": 0.19, "r²SCAN": 0.13}, "phonon_energy_meV": {"HSE06": 12, "DD-r²SCAN": 11, "HISS": 14, "r²SCAN": 11}, "Huang_Rhys_factor": {"HSE06": 13.0, "DD-r²SCAN": 14.0, "HISS": 14.0, "r²SCAN": 12.0}}], "electron_capture": {"reaction": "Sb_Si–Cl_i(+1) + e⁻ → Sb_Si–Cl_i(0)", "centre": "attractive", "energy_released_eV": {"HSE06": 0.7, "DD-r²SCAN": 0.71, "HISS": 0.76, "r²SCAN": 0.55}, "barrier_rests_on_an_extended_curve_in": "HSE06 and r²SCAN", "barrier_on_the_curves_eV": {"HSE06": "1.1 to 1.8, by where the extension begins", "DD-r²SCAN": "not found, as too few points count", "HISS": "not found, as the level stops moving", "r²SCAN": "1.2 to 1.9, by where the extension begins"}, "Marcus's_barrier_eV": {"HSE06": 0.48, "DD-r²SCAN": 0.48, "HISS": 0.45, "r²SCAN": 0.32}, "emitted_light_eV": {"HSE06": 0.54, "DD-r²SCAN": 0.55, "HISS": 0.57, "r²SCAN": 0.42}, "its_width_at_0_K_eV": {"HSE06": 0.09, "DD-r²SCAN": 0.08, "HISS": 0.04, "r²SCAN": 0.08}, "absorbed_light_that_frees_the_carrier_eV": {"HSE06": 0.85, "DD-r²SCAN": 0.86, "HISS": 0.94, "r²SCAN": 0.69}, "no_cross_section": "The curves give none."}, "hole_capture": {"reaction": "Sb_Si–Cl_i(0) + h⁺ → Sb_Si–Cl_i(+1)", "centre": "neutral", "energy_released_eV": {"HSE06": 0.44, "DD-r²SCAN": 0.44, "HISS": 0.66, "r²SCAN": 0.22}, "barrier_rests_on_an_extended_curve_in": "HSE06 and r²SCAN", "barrier_on_the_curves_eV": {"HSE06": "0.2 to 0.4, by where the extension begins", "DD-r²SCAN": "not found, as the level stops moving", "HISS": "over 2.5", "r²SCAN": 0.02}, "Marcus's_barrier_eV": {"HSE06": 0.14, "DD-r²SCAN": 0.13, "HISS": 0.3, "r²SCAN": 0.01}, "emitted_light_eV": {"HSE06": 0.29, "DD-r²SCAN": 0.29, "HISS": 0.48, "r²SCAN": 0.09}, "its_width_at_0_K_eV": {"HSE06": 0.09, "DD-r²SCAN": 0.08, "HISS": 0.04}, "absorbed_light_that_frees_the_carrier_eV": {"HSE06": 0.6, "DD-r²SCAN": 0.6, "HISS": 0.85, "r²SCAN": 0.36}, "direct_multiphonon_cross_section_at_300_K_cm²": {"r²SCAN": 3.9e-16}, "in_HSE06": {"coupling_eV_per_u½Å": 0.0017, "coupling_taken_at": "Sb_Si–Cl_i(+1)", "Sommerfeld_factor_at_300_K": 1.0}}, "agreement_between_methods": {"the_level_lies": {"in the gap's lower half": "HSE06, DD-r²SCAN, HISS and r²SCAN"}, "the_electron's_capture_is": {"inverted": "HSE06, DD-r²SCAN, HISS and r²SCAN"}, "the_hole's_capture_is": {"inverted": "HSE06, DD-r²SCAN, HISS and r²SCAN"}, "range_of_λ_among_the_hybrids_as_percent_of_its_mean": 18}, "atoms_in_HSE06": {"orbital_that_takes_the_carrier": "By Löwdin's projections at x = 0.5 and one k-point, which can make like atoms differ, it has 32% on Sb1 (mostly p), 8% on Si4 (mostly p), 6% on Si3 (mostly p) and 5% on Cl1 (mostly p), and 8% on the half of the atoms that is furthest from the defect.", "bonds_and_near_distances_that_change_most_Å_from_+1_to_0": ["Si7–Sb1 3.145 → 2.979", "Cl1–Sb1 2.564 → 2.708", "Si6–Sb1 3.009 → 2.940", "Si1–Cl1 2.104 → 2.077", "Si2–Sb1 2.504 → 2.527", "Si1–Si5 2.357 → 2.337"], "columns": "atom | place at x = 0, in Å from the defect's middle | move to x = 1, in Å | moments at x = 0 and 1, in μB", "nearest_atoms": ["Sb1 | 0.89 -0.45 -0.78 | 0.10 -0.16 -0.10 | 0.28 0.00", "Cl1 | -1.01 0.23 0.81 | -0.06 0.18 -0.25 | 0.05 0.00", "Si1 | -1.67 1.99 1.76 | -0.01 0.01 0.00 | 0.03 0.00", "Si2 | 1.69 1.78 -1.60 | -0.02 -0.06 0.02 | 0.04 0.00", "Si3 | 1.74 -1.37 1.45 | -0.05 0.03 0.00 | 0.06 0.00", "Si4 | -1.34 -1.41 -1.67 | 0.00 0.00 0.01 | 0.07 0.00", "Si5 | -2.83 0.29 2.92 | 0.03 0.00 -0.01 | 0.00 0.00", "Si6 | 2.95 0.23 -2.86 | 0.02 0.02 -0.01 | 0.04 0.00", "Si7 | 3.00 -2.65 -0.04 | -0.01 0.02 0.02 | 0.02 0.00"]}, "curves_in_HSE06": {"columns": "x | Q in u½Å | the cell's energy in eV above its own minimum, of Sb_Si–Cl_i(+1) | of Sb_Si–Cl_i(0). Brackets mark a point that the curve leaves out, as one charge's electrons are changing their state there or before it, and a dash one that wasn't obtained.", "points": ["-3.61 | -11.48 | 2.336 | –", "-2.66 | -8.46 | 1.352 | (1.978)", "-1.80 | -5.71 | 0.619 | 1.150", "-0.94 | -2.99 | 0.160 | 0.556", "0.00 | 0.00 | 0.000 | 0.158", "0.25 | 0.79 | 0.010 | 0.091", "0.50 | 1.59 | 0.039 | 0.042", "0.75 | 2.38 | 0.086 | 0.011", "1.00 | 3.18 | 0.151 | 0.000", "1.91 | 6.06 | (0.542) | 0.169", "2.67 | 8.49 | (1.096) | 0.636", "3.40 | 10.79 | (1.872) | 1.426", "4.13 | 13.12 | – | 2.618"]}, "repeats": {"HSE06_in_64_sites_at_one_k_point": {"note": "An atom ended 1.1 Å from its start.", "level_above_valence_band_eV": 0.5, "distance_u½Å": 3.31, "relaxation_energies_eV": [0.17, 0.15], "barriers_eV": {"electron": "not found, as too few points count", "hole": "0.2 to 0.3, by where the extension begins"}, "sum_of_that_cell's_own_two_relaxation_energies_at_those_structures_eV": {"HSE06 in our DFT code": 0.312, "HSE06 in VASP 6.6.1, at 600 eV": 0.314, "the RPA on HSE06's orbitals, in our DFT code, for which one k-point is rough, above all in a narrow gap": 0.317}}, "HSE06_in_512_sites_at_one_k_point": {"level_above_valence_band_eV": 0.44, "distance_u½Å": 3.13, "relaxation_energies_eV": [0.15, 0.16], "barriers_eV": {"electron": "1.0 to 1.6, by where the extension begins", "hole": 0.41}, "cross_sections_at_300_K_cm²": {"hole": 4.3e-20}}, "electron's_barrier_in_HSE06_by_a_search_in_all_coordinates_eV": "0.78, by extrapolation", "hole's_barrier_in_HSE06_by_a_search_in_all_coordinates_eV": "0.21, by extrapolation"}, "host_crystal": {"primitive_cell_Å": ["0.0000 2.7221 -2.7221", "-2.7221 -2.7221 0.0000", "0.0000 2.7221 2.7221"], "supercell_matrix": [[-3, -6, -3], [-3, 0, 3], [-3, 0, -3]], "nearest_image_Å": 16.3, "means_over_directions_in_HSE06": {"optical_permittivity": 11.22, "static_permittivity": 11.2}, "masses_of_one_band_and_valley_in_HSE06": {"electron": {"density_of_states": 0.32, "harmonic_mean": 0.26}, "hole": {"density_of_states": 0.57, "harmonic_mean": 0.22}}}, "notes_on_the_results": {"notes_with_values_in_HSE06_unless_they_name_another_method": ["This Sb_Si–Cl_i(+1) lies 0.12 eV above the lowest that was found at that charge, and so is metastable. The level between the two charges' lowest states is at 0.57 eV from the valence band's edge.", "In Sb_Si–Cl_i(+1), Sb has left its site.", "Sb_Si–Cl_i(+1) is never the lowest charge (a negative U), by at least 0.07 eV: +2 and 0 are equal at 0.63 eV from the valence band's edge.", "In Sb_Si–Cl_i(0), Sb has left its site.", "In the search for starts this pair at +1 lay above its separated parts at every Fermi level, so there it isn't bound, and would last only while they can't move.", "In HSE06 the range of the hole's barrier includes an extension from a point at which two orbitals seem to mix, which tends to be too high.", "In DD-r²SCAN the level stops moving along the line before it reaches the valence band. An excited state, which an extended curve may follow, or other motions could still take it there, so this doesn't show that holes are captured slowly.", "In HISS an atom ended over 0.25 Å from its start, so the values are for another structure than HSE06's.", "In HISS the level stops moving along the line before it reaches the conduction band. An excited state, which an extended curve may follow, or other motions could still take it there, so this doesn't show that electrons are captured slowly.", "In HISS the bound on the hole's barrier holds only on this straight line. Two parabolas with the mean relaxation energy would cross at under half that height, so a bent path may be far lower.", "In HISS an atom moves by over 0.6 Å, so one straight vibration describes the change only roughly."]}, "run_times": ["HSE06 relaxation and search for lower electronic states in our DFT code, 4 runs (217 atoms): 32 to 57 s each on one H200.", "HSE06 in our DFT code: both charges' relaxations, the points of both curves, and the searches for lower electronic states, 3 runs (65 to 513 atoms): 74 to 791 s each on one H200.", "HSE06 relaxation of the perfect supercell, and band edges in the primitive cell, in our DFT code, 3 runs (64 to 512 atoms): 14 to 19 s each on one H200.", "HSE06 electron–phonon couplings with the band edges in our DFT code, 2 runs (217 to 513 atoms): 320 to 1,185 s each on one H200.", "DD-r²SCAN in our DFT code: both charges' relaxations, the points of both curves, and the searches for lower electronic states (217 atoms): 411 s on one H200.", "DD-r²SCAN relaxation of the perfect supercell, and band edges in the primitive cell, in our DFT code (216 atoms): 19 s on one H200.", "HISS in our DFT code: both charges' relaxations, the points of both curves, and the searches for lower electronic states (217 atoms): 524 s on one H200.", "HISS relaxation of the perfect supercell, and band edges in the primitive cell, in our DFT code (216 atoms): 29 s on one H200.", "r²SCAN in our DFT code: both charges' relaxations, the points of both curves, and the searches for lower electronic states (217 atoms): 1,969 s on 32 vCPUs (AMD EPYC).", "r²SCAN relaxation of the perfect supercell, and band edges in the primitive cell, in our DFT code (216 atoms): 34 s on 32 vCPUs (AMD EPYC).", "HSE06 search for the two states' crossing in all coordinates, in our DFT code (217 atoms): 1,481 s on one H200.", "HSE06 search for the two states' crossing in all coordinates, in our DFT code (217 atoms): 1,093 s on one H100.", "two points in the RPA on HSE06's orbitals in our DFT code, in the small cell, 2 runs (65 atoms): 188 to 269 s each on one H200."]}